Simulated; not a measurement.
{"formula": "ScFe10Si2", "space_group": "Immm", "property": "magnetic moments under pressure", "method": {"name": "r²SCAN, from cells of slightly less and more volume with the shape and atoms relaxed, at 0 K", "program": "dft", "known_error": "In our tests of r²SCAN on three strongly magnetic metals, the net moment's fall with pressure was within 12% of the measured one in two of them, but three times too small in YFe₂, and in 29 crystals whose d ln m/d ln V was 1 or more, another meta-GGA found no magnetic order in half, and typically differed by a factor of two in the rest."}, "notes": ["The remaining notes are on the crystal's structure and ground state.", "r²SCAN puts the magnetic metals Cr, Fe and Co too low in energy beside many of their compounds, so one that has been made can seem unstable, most of all where that element is among its competing phases.", "r²SCAN can give a metal moments that are too large, or that the real one lacks, and can choose the wrong order."], "structure": {"cell": {"a": 4.756, "b": 8.227, "c": 8.303}, "sites": [["Sc", "2a", 0, 0, 0], ["Fe", "4g", 0, 0.3523, 0], ["Fe", "4h", 0, 0.2964, 0.5], ["Fe", "4i", 0, 0, 0.3581], ["Fe", "8k", 0.25, 0.25, 0.25], ["Si", "4j", 0.5, 0, 0.2291]], "relaxed_in": "r²SCAN", "starting_structure": "a calculated one from the Materials Project"}, "values": {"log_moment_slope_with_log_volume": 0.9, "hydrostatic_bulk_modulus_GPa": 144}, "ground_state": {"method": "r²SCAN", "program": "dft", "energy_above_hull_meV_per_atom": 31, "magnetic_order": "ferromagnetic"}, "notes_on_the_results": {"notes": ["With 2% less and more volume (steps of 0.02 in ln V), and the shape and atoms relaxed, in the same magnetic order, the pressure changes by +3.05 and −2.73 GPa, which is a bulk modulus of 144 GPa. Each 1% of volume changes a by 0.33%, b by 0.33% and c by 0.34%.", "The integral of the spin density's size, which is 2.19 μB per atom, changes by −1.79% when squeezed and by +1.80% when stretched, so d ln m/d ln V is 0.90. The net moment changes by −0.421 and +0.437 μB per formula unit."]}, "run_times": {"this_property": ["r²SCAN relaxation in a fixed cell, 6 runs (13 atoms, 540 k-points, spin-polarised, 3 steps): 43 to 62 s each on 16 vCPUs (Intel Xeon), summing to 5.2 min."]}}